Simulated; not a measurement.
{"formula": "ZnC6H2O4N2·2H2O", "space_group": "P-1", "property": "point defect", "of": {"defect": "Cl on O's site", "site": ["O", "2i", 0.4365, 0.287, 0.1323]}, "method": {"name": "DD-RSH-CAM supercell at one k-point, with the atoms held where r²SCAN+rVV10 left them after a search in PBEsol, and corrected for its size", "program": "VASP 6.6.1, with our DFT code for the band gap and the permittivities, and pydefect 0.10.1 for the correction", "known_error": "Seventeen donors' levels were 0.19 eV from measured ones on average, but the six deeper than 0.1 eV were 0.4 off and the worst 1.7."}, "notes": ["Only the nearest neighbours are listed, so longer bonds may be left out.", "In our tests on nine oxides of Zn, Cd or main-group metals, DD-RSH-CAM's gap was always wider than the measured one, by 0.7 eV on average. So this gap may be too wide, and levels may lie nearer one edge or both than is given.", "The remaining notes are on the crystal's structure and ground state.", "The gap in r²SCAN+rVV10 is typically 20 to 30% too narrow, by our tests."], "caution": "Some of these results are doubtful; see the notes after them.", "values": {"host_band_gap_eV": 5.79, "stable_charges": [1, 0], "further_charges_may_be_stable": true, "transition_levels": [{"charges": "+1/0", "above_valence_band_eV": null, "below_conduction_band_eV": null}]}, "structure": {"cell": {"a": 4.973, "b": 6.392, "c": 7.007, "alpha": 100.38, "beta": 102.99, "gamma": 112.57}, "sites": [["Zn", "1a", 0, 0, 0], ["C", "2i", 0.0938, 0.8758, 0.3796], ["C", "2i", 0.1058, 0.8575, 0.576], ["C", "2i", 0.2151, 0.7454, 0.247], ["O", "2i", 0.1916, 0.7724, 0.0697], ["O", "2i", 0.3351, 0.6288, 0.3233], ["O", "2i", 0.4365, 0.287, 0.1323], ["N", "2i", 0.0132, 0.9832, 0.695], ["H", "2i", 0.1978, 0.7459, 0.6371], ["H", "2i", 0.4274, 0.436, 0.1912], ["H", "2i", 0.4182, 0.6934, 0.9452]], "relaxed_in": "r²SCAN+rVV10", "starting_structure": "a measured one from the Crystallography Open Database"}, "ground_state": {"method": "r²SCAN+rVV10", "program": "our DFT code", "energy_above_hull_meV_per_atom": 150, "magnetic_order": "none"}, "notes_on_the_results": {"notes": ["Charges from +1 to −1 were calculated, in a supercell of 84 atoms whose images lie 9.5 Å apart. There, at one mean-value k-point, away from Γ, VASP relaxed twelve defect structures with PBEsol, and then, with r²SCAN+rVV10, the best at each charge that the defect held. A relaxation stops, often at its first step in the second functional, once it is predicted to gain under 4 meV more in the first or 8 meV in the second, and that gain is counted. One that runs out of steps may have up to 50 meV left. The size correction (after Kumagai and Oba) uses a static permittivity of 3.8 to 5.8 by axis. Of three sites it is on the one that is lowest at a charge of +1, by 1.07 and 1.48 eV in PBEsol. Its other charges were started only there, and on another site its levels may differ.", "VASP then ran DD-RSH-CAM on two of the defect's structures and on the perfect cell, with the atoms held. Those are the states that were stable in r²SCAN or might become so, and the hybrid hasn't tested any other charge. The valence-band top is the perfect cell's highest level, moved by r²SCAN's step from its k-point to the true top, and the gap of 5.8 eV is DD-RSH-CAM's by our DFT code. DD-RSH-CAM's share of exact exchange falls from 100% at short range to 34% at long range, which is the inverse of the crystal's electronic permittivity, and is half way between at 0.3 Å.", "A carrier that is widely spread in r²SCAN isn't shown to be localised in the hybrid. In so small a cell its exchange with itself and the size correction then make its level too deep, so that isn't settled.", "As the Fermi level rises through the gap, the defect's charge goes from +1 to 0. (+1/0) isn't settled, and came out 4.71 eV above the valence-band top and 1.08 eV below the conduction-band bottom. No negative state was found to be stable in the gap.", "Counting from the valence-band top, the study from r²SCAN+rVV10's energies, in HSE06's gap of 3.6 eV, has (+1/0) not settled.", "At a charge of +1, it has 2 H at 1.78 Å, where O had 2 H at 0.99 Å, and lies 0.4 Å off the site, and 2 H atoms have moved 0.9 to 1.0 Å away from the defect's site. At a charge of 0, with one unpaired electron and 49% of the atoms' spin on two N and two C, it has 2 H at 1.75 Å, where O had 2 H at 0.99 Å, and lies 0.4 Å off the site, and 2 H atoms have moved 0.9 to 1.0 Å away from the defect's site.", "At a charge of 0, DD-RSH-CAM leaves a force of 3.3 eV/Å, net of any in the perfect cell, on an atom, so that state might gain up to some tenths of an eV by relaxing. At a charge of 0 the structure wasn't relaxed in the hybrid, and may spread the electron too far in so polar a crystal, so its level may be deeper.", "At a charge of −1 the extra electrons spread widely from each of the search's usual starting structures that settled in PBEsol, whose conduction band lies too low. So four distorted starting structures were relaxed again at a k-point where that band lies 0.14 eV higher. None gave a settled structure with those electrons localised in the gap. A DX centre isn't ruled out.", "The remaining notes are on the crystal's structure and ground state.", "Its volume ends 6% smaller than in the measured structure from which it began. The calculation leaves out thermal and zero-point expansion."]}, "run_times": {"this_property": ["Our DFT code, r²SCAN DFPT permittivity and Born charges with their ground state (21 atoms, 96 k-points, further k-points of its own for the field's response): 17 s on 16 vCPUs (AMD EPYC).", "Our DFT code, RPA@r²SCAN dielectric matrix at one q-point with its ground state (21 atoms, 4 k-points, 799 empty bands, 150 eV screening cutoff): 21 s on 16 vCPUs (Intel Xeon).", "Our DFT code, DD-RSH-CAM single point (21 atoms, 60 k-points): 1.8 min on 16 vCPUs (Intel Xeon).", "Our DFT code, DD-RSH-CAM's screened stand-in single point with band energies (21 atoms, 60 k-points, bands at 3 k-points): 3.2 min on 16 vCPUs (Intel Xeon).", "Our DFT code, r²SCAN single point (21 atoms, 60 k-points): 9 s on 4 vCPUs (AMD EPYC).", "Our DFT code, r²SCAN single point (21 atoms, 240 k-points): 13 s on 16 vCPUs (AMD EPYC).", "Our DFT code, r²SCAN single point with band energies, 3 runs (21 atoms, 60 k-points): from 6 s (bands at 30 k-points) to 10 s (bands at 212 k-points) on 16 vCPUs (AMD EPYC), summing to 23 s.", "Our DFT code, HSE06 single point with band energies (21 atoms, 60 k-points, bands at 3 k-points): 54 s on 16 vCPUs (AMD EPYC).", "Our DFT code, r²SCAN single point with band energies (21 atoms, 108 k-points, bands at 4 k-points): 5 s on 16 vCPUs (AMD EPYC).", "Our DFT code, r²SCAN DFPT Γ-point phonons, permittivity and Born charges with their ground state (21 atoms, 96 k-points, further k-points of its own for the field's response): 80 s on 16 vCPUs (Intel Xeon).", "pydefect, finite-size charge corrections, 21 runs: 2 to 5 s each on 4 vCPUs (AMD EPYC), summing to 67 s.", "Its runs, timed or not, include those on the perfect crystal, and the semilocal search for the defect's structures."]}}